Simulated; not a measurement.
{"series": "Guests making the same hops into vacancies of amorphous ZrB₂, in which only the guest changes", "guest": "La", "host": "amorphous ZrB₂", "what": "One La atom on a site of Zr, hopping into a vacancy of that site's element beside it. A real glass needn't diffuse by vacancies, which can close up, above all when it's warm.", "method": "Plane-wave PAW DFT in our DFT code, in neutral cells at the host's own lattice, with a Gaussian smearing of 0.1 eV and no vibrational terms. r²SCAN relaxed the atoms to about 0.025 eV/Å, and ran climbing-image elastic bands to 0.06, at the one k-point (¼, ¼, ¼) and without the program's default test that a top has only one unstable direction. Its energies are single points with a search for lower electronic states, on a shifted 2×2×2 mesh, with a smooth cutoff centred on 510 eV, and are extrapolated to no smearing. PBEsol and RPBE have the same structures, scaled to the host's volume in that functional, with no relaxation or search of their own, so a very low barrier can come out negative. They start from r²SCAN's state, or for a foreign guest from V to Ni afresh, with a moment on it.", "search": "The learned potential PET-MAD-S 1.6 tried 24 random vacancies, each with up to three of its nearest like atoms. 23 stayed open at both ends of a hop with a barrier, and each took its easiest such hop. r²SCAN ran 12 of them for the host's own atom, and these are among those that it confirmed. So they aren't a fair sample of all its sites, and probably favour that atom over a guest. A guest starts from that atom's band. The potential also relaxed three bowed paths for it, and r²SCAN ran the lowest that went another way, if that was about as low. Other neighbours' hops, and the vacancy's way back round the guest, weren't tried.", "definitions": "The substitution energy is that of exchanging a host atom for the guest, with both elements as reservoirs. It and the binding count from any lower state to which the host relaxed once its atom was put back (host_settled_by_eV). A vacancy's formation energy is against its own element too. The binding is positive where the guest makes the vacancy cheaper to form. The barrier is the path's top over its start. The activation over the host's own atom is the guest's barrier, less that atom's on the same hop and less the binding. An element's reference is its crystal, relaxed in each functional: double hexagonal close-packed La; hexagonal close-packed Zr. A rate is (kT/h) exp(−barrier/kT), with that prefactor assumed, for a guest that is already at the start. It ignores the hop back, and so is no rate of diffusion. Neighbours lie within 0.45 Å of the sum of the two covalent radii. Charges and volumes are Bader's, and are null where the program warned of unstable basins at or beside the guest, and for Be, whose charges proved erratic. Moments are Hirshfeld's, and in a host that is otherwise no magnet a small one on the cell alone may be an artefact. atoms_near lists those within 3.6 Å of the guest, by their x, y and z from it in Å. band is at the one k-point, and gives each image's distance of the guest from its start in Å, and its energy in eV. Of the other bands, an unfinished one was usually stopped as too high, so its top is no saddle, and one to no well ends under 0.05 eV below its top. band's_warnings are the program's own codes. estimated_change_at_a_relaxed_volume_eV comes from the pressures and the bulk modulus, and isn't included in any value.", "lab_check": "This sort of host hasn't been checked. In metallic glasses, changes between guests in the main method's mean activation over the host's own atom missed those in measured activation energies of diffusion by 105% of their size.", "known_errors": "Sites differ, and one guest's barriers in one host scatter by a median 60% of their mean. A missed path leaves a barrier too high. Twice as many bowed paths from another seed moved 48 barriers by a mean of 0.000 eV (0.0% of their mean size). Going from the one k-point to the mesh moved 1309 barriers of voids and vacancies by a mean of 0.05 eV (5% of their mean size), and a 3×3×3 mesh then moved 16 voids' barriers by a mean of 0.02 eV (1% of their mean size). VASP's r²SCAN, on the same structures, differed from 23 barriers by a mean of 0.005 eV (0.5% of their mean size). The test of a top's order left 13 voids' barriers unchanged, 12 of them in metallic glasses. Three more, in trial cells of nitrides, gave no comparison, as the repeat found a lower start. No larger cell was tried.", "the_host": {"cells": "3 periodic cells with no surface, chosen from four or five for a low energy and no strong Bragg peak, though so small a cell can be partly ordered or demixed. Learned potentials quenched them from the melt (NEP89, under 1 GPa, at about 9 and 40 K/ps). The learned PET-MAD-S 1.6 annealed each briefly and kept whichever of 600 or more local disturbances, swaps of unlike atoms among them, lowered it, and r²SCAN relaxed it to about zero stress. Such a glass can still settle further, and a deposited film can be more porous, less pure or crystalline.", "atoms_in_a_cell": {"B": 80, "Zr": 40}, "in_r²SCAN_without_spin": {"density_g_cm3": 5.58, "one_cell's_rough_bulk_modulus_GPa": 190, "states_at_the_Fermi_level_per_eV_and_atom": 0.25, "mean_Bader_charges_e": {"B": -0.79, "Zr": 1.57}}}, "over_the_hops": {"on_Zr_sites": {"substitution_energy_eV": {"count": 4, "mean": {"r²SCAN": 1.97, "PBEsol": 1.93, "RPBE": 1.9}, "r²SCAN's_range": [1.06, 3.36], "r²SCAN's_standard_error": 0.49, "methods'_agreement_beyond_0.05_eV": {"on_each_member's_sign": {"agree": 4, "disagree": 0}, "on_each_pair's_order": {"agree": 6, "disagree": 0}}}, "binding_to_the_vacancy_eV": {"count": 3, "mean": {"r²SCAN": 0.55, "PBEsol": 0.52, "RPBE": 0.51}, "r²SCAN's_range": [0.44, 0.75], "r²SCAN's_standard_error": 0.1, "methods'_agreement_beyond_0.05_eV": {"on_each_member's_sign": {"agree": 3, "disagree": 0}, "on_each_pair's_order": {"agree": 2, "disagree": 0, "too_close_to_tell": 1}}}, "barrier_eV": {"count": 3, "mean": {"r²SCAN": 0.53, "PBEsol": 0.61, "RPBE": 0.6}, "r²SCAN's_range": [0.28, 0.77], "r²SCAN's_standard_error": 0.14, "methods'_agreement_beyond_0.05_eV": {"on_each_member's_sign": {"agree": 3, "disagree": 0}, "on_each_pair's_order": {"agree": 3, "disagree": 0}}}, "activation_over_the_host's_own_atom_eV": {"count": 3, "mean": {"r²SCAN": -1.47, "PBEsol": -1.53, "RPBE": -1.38}, "r²SCAN's_range": [-2.01, -1.0], "r²SCAN's_standard_error": 0.29, "methods'_agreement_beyond_0.05_eV": {"on_each_member's_sign": {"agree": 3, "disagree": 0}, "on_each_pair's_order": {"agree": 3, "disagree": 0}}}}}, "hops": [{"hop": 1, "cell": 1, "between_sites_of": "Zr", "barrier_eV": {"r²SCAN": 0.54, "PBEsol": 0.57, "RPBE": 0.6}, "end_over_start_eV": {"r²SCAN": 0.13, "PBEsol": 0.07, "RPBE": 0.11}, "substitution_energy_eV": {"r²SCAN": 1.06, "PBEsol": 1.05, "RPBE": 1.03}, "binding_to_the_vacancy_eV": {"r²SCAN": 0.44, "PBEsol": 0.36, "RPBE": 0.4}, "activation_over_the_host's_own_atom_eV": {"r²SCAN": -1.0, "PBEsol": -1.0, "RPBE": -0.91}, "barrier_of_the_host's_own_atom_eV": {"r²SCAN": 1.09, "PBEsol": 1.2, "RPBE": 1.11}, "vacancy's_formation_energy_with_no_guest_eV": {"r²SCAN": 4.15, "PBEsol": 4.43, "RPBE": 3.87}, "log10_of_the_hop's_rate_per_s": {"100 °C": {"r²SCAN": 5.7, "PBEsol": 5.2, "RPBE": 4.8, "spread": 0.9}, "400 °C": {"r²SCAN": 9.1, "PBEsol": 8.9, "RPBE": 8.7, "spread": 0.4}}, "in_r²SCAN": {"with_no_vacancy": {"distance_from_the_site_Å": 0.3, "neighbours": {"B": {"count": 13, "shortest_Å": 2.59, "mean_Å": 2.87}, "Zr": {"count": 8, "shortest_Å": 3.13, "mean_Å": 3.44}}, "charge_e": 1.31, "volume_Å³": 18.8, "moment_μB": 0.0}, "at_the_start": {"neighbours": {"B": {"count": 13, "shortest_Å": 2.61, "mean_Å": 2.9}, "Zr": {"count": 7, "shortest_Å": 3.19, "mean_Å": 3.46}}, "charge_e": 1.37, "volume_Å³": 19.6, "moment_μB": 0.0, "atoms_near": "B 1.42 1.21 1.82; B -0.91 -0.56 -2.50; B -0.18 -2.01 -1.84; B -1.59 2.25 -0.33; B -1.95 -1.38 -1.42; B 1.49 -2.13 -1.22; B 2.55 -0.77 -1.08; B 2.15 0.71 -1.89; B -0.05 -1.39 2.65; B 0.84 0.03 2.88; B 0.30 -3.08 -0.38; B -1.48 -0.51 2.70; B -1.86 2.16 1.29; Zr 0.43 3.12 0.52; Zr -3.20 0.30 -0.10; Zr 2.43 -1.38 1.66; Zr -1.76 -2.71 1.09; B -2.50 0.86 2.27; Zr 3.23 1.40 0.16"}, "at_the_top": {"neighbours": {"B": {"count": 14, "shortest_Å": 2.4, "mean_Å": 2.95}, "Zr": {"count": 8, "shortest_Å": 2.93, "mean_Å": 3.63}}, "charge_e": 1.42, "volume_Å³": 20.0, "moment_μB": 0.0, "atoms_near": "B -1.07 -1.77 -1.21; B 2.36 -0.54 -0.63; B -1.91 1.22 1.22; B -1.45 2.41 0.09; B -2.64 1.05 -0.20; Zr 0.13 2.08 2.05; B 2.65 1.06 -0.67; B 0.30 3.00 -0.13; B -1.02 -1.01 -2.72; B -0.27 -3.07 -0.44; B 2.27 0.25 -2.13; B 2.01 2.37 0.30; B 2.47 -1.93 0.30; Zr 1.29 -2.10 -2.09; B 1.15 0.03 3.08; B -2.12 -2.55 -0.05; Zr 3.09 0.23 1.55; B 1.40 -3.25 0.13"}, "moving_most_across_the_top": "the guest", "at_the_end": {"neighbours": {"B": {"count": 13, "shortest_Å": 2.57, "mean_Å": 2.78}, "Zr": {"count": 8, "shortest_Å": 3.13, "mean_Å": 3.55}}, "charge_e": 1.37, "volume_Å³": 18.7, "moment_μB": 0.0}, "jump_Å": 2.72, "neighbours_left_behind": 13, "other_atoms_that_moved_over_1_Å": [], "band": [[0.0, 0.0], [0.1, 0.07], [0.6, 0.38], [1.2, 0.47], [1.8, 0.49], [2.4, 0.23], [2.7, 0.02]], "moved_with_spin": false, "rise_in_the_cell's_pressure_from_start_to_top_GPa": 0.13, "estimated_change_at_a_relaxed_volume_eV": {"barrier": 0.0}}}, {"hop": 2, "cell": 1, "between_sites_of": "Zr", "barrier_eV": {"r²SCAN": 0.77, "PBEsol": 0.88, "RPBE": 0.82}, "end_over_start_eV": {"r²SCAN": -0.44, "PBEsol": -0.34, "RPBE": -0.39}, "substitution_energy_eV": {"r²SCAN": 1.6, "PBEsol": 1.61, "RPBE": 1.56}, "binding_to_the_vacancy_eV": {"r²SCAN": 0.46, "PBEsol": 0.36, "RPBE": 0.42}, "activation_over_the_host's_own_atom_eV": {"r²SCAN": -1.39, "PBEsol": -1.42, "RPBE": -1.31}, "barrier_of_the_host's_own_atom_eV": {"r²SCAN": 1.7, "PBEsol": 1.94, "RPBE": 1.72}, "vacancy's_formation_energy_with_no_guest_eV": {"r²SCAN": 3.8, "PBEsol": 4.2, "RPBE": 3.57}, "log10_of_the_hop's_rate_per_s": {"100 °C": {"r²SCAN": 2.5, "PBEsol": 1.0, "RPBE": 1.8, "spread": 1.5}, "400 °C": {"r²SCAN": 7.4, "PBEsol": 6.5, "RPBE": 7.0, "spread": 0.9}}, "in_r²SCAN": {"with_no_vacancy": {"distance_from_the_site_Å": 0.2, "neighbours": {"B": {"count": 12, "shortest_Å": 2.7, "mean_Å": 2.87}, "Zr": {"count": 8, "shortest_Å": 3.0, "mean_Å": 3.37}}, "charge_e": 1.22, "volume_Å³": 18.7, "moment_μB": 0.0}, "at_the_start": {"neighbours": {"B": {"count": 12, "shortest_Å": 2.61, "mean_Å": 2.89}, "Zr": {"count": 7, "shortest_Å": 3.02, "mean_Å": 3.43}}, "charge_e": 1.36, "volume_Å³": 19.6, "moment_μB": 0.0, "atoms_near": "B 0.21 -1.79 1.89; B -0.05 -2.65 0.44; B 1.22 2.06 1.33; B 0.03 -0.41 2.79; B -1.88 0.01 -2.11; B 0.72 1.11 2.53; B -2.81 -0.48 -0.57; B -2.71 0.59 0.91; B -1.82 0.26 2.27; B -0.92 1.63 -2.27; Zr 1.55 2.32 -1.14; B 2.24 -2.05 -0.54; Zr 0.61 -0.20 -3.16; Zr -1.52 -2.50 -1.61; B 1.65 -2.04 -2.06; Zr -1.25 2.81 1.34; Zr -2.39 -2.10 1.34; B -0.77 3.14 -1.26"}, "at_the_top": {"neighbours": {"B": {"count": 10, "shortest_Å": 2.43, "mean_Å": 2.84}, "Zr": {"count": 7, "shortest_Å": 2.98, "mean_Å": 3.59}}, "charge_e": 1.34, "volume_Å³": 21.0, "moment_μB": 0.0, "atoms_near": "B -1.10 -1.52 1.54; B 1.26 -2.03 -1.08; B -0.04 2.44 1.01; B -0.56 1.44 2.17; B -1.27 -0.09 2.40; B -1.36 -2.38 0.07; Zr 0.28 2.57 -1.47; B 2.59 -1.55 -0.25; Zr 2.19 0.07 -2.15; B 0.51 -1.78 -2.48; B 1.58 2.61 0.57; B -0.25 -3.02 -1.32; B 1.16 2.27 2.29; B 2.67 2.06 -0.63; Zr 0.93 -3.20 0.89; Zr -0.71 0.06 -3.46"}, "moving_most_across_the_top": "the guest", "at_the_end": {"neighbours": {"B": {"count": 12, "shortest_Å": 2.64, "mean_Å": 2.81}, "Zr": {"count": 8, "shortest_Å": 3.33, "mean_Å": 3.58}}, "charge_e": 1.44, "volume_Å³": 19.4, "moment_μB": 0.0}, "jump_Å": 3.09, "neighbours_left_behind": 12, "other_atoms_that_moved_over_1_Å": [], "band": [[0.0, 0.0], [0.4, 0.23], [0.8, 0.62], [1.3, 0.8], [2.1, 0.52], [2.8, -0.42], [3.0, -0.63], [3.1, -0.7]], "moved_with_spin": false, "rise_in_the_cell's_pressure_from_start_to_top_GPa": 0.26, "estimated_change_at_a_relaxed_volume_eV": {"barrier": -0.02}}}, {"hop": 3, "cell": 2, "between_sites_of": "Zr", "barrier_eV": {"r²SCAN": 0.28, "PBEsol": 0.39, "RPBE": 0.36}, "end_over_start_eV": {"r²SCAN": -3.09, "PBEsol": -2.87, "RPBE": -2.87}, "substitution_energy_eV": {"r²SCAN": 3.36, "PBEsol": 3.33, "RPBE": 3.24}, "binding_to_the_vacancy_eV": {"r²SCAN": 0.75, "PBEsol": 0.85, "RPBE": 0.72}, "activation_over_the_host's_own_atom_eV": {"r²SCAN": -2.01, "PBEsol": -2.17, "RPBE": -1.93}, "barrier_of_the_host's_own_atom_eV": {"r²SCAN": 1.54, "PBEsol": 1.71, "RPBE": 1.58}, "vacancy's_formation_energy_with_no_guest_eV": {"r²SCAN": 5.12, "PBEsol": 5.4, "RPBE": 4.78}, "log10_of_the_hop's_rate_per_s": {"100 °C": {"r²SCAN": 9.1, "PBEsol": 7.6, "RPBE": 8.0, "spread": 1.5}, "400 °C": {"r²SCAN": 11.0, "PBEsol": 10.2, "RPBE": 10.4, "spread": 0.8}}, "in_r²SCAN": {"with_no_vacancy": {"distance_from_the_site_Å": 0.2, "neighbours": {"B": {"count": 10, "shortest_Å": 2.52, "mean_Å": 2.65}, "Zr": {"count": 6, "shortest_Å": 2.85, "mean_Å": 3.26}}, "charge_e": 1.16, "volume_Å³": 17.9, "moment_μB": 0.0}, "at_the_start": {"neighbours": {"B": {"count": 10, "shortest_Å": 2.48, "mean_Å": 2.72}, "Zr": {"count": 6, "shortest_Å": 3.02, "mean_Å": 3.47}}, "charge_e": 1.28, "volume_Å³": 19.3, "moment_μB": 0.0, "atoms_near": "B 1.70 -0.45 -1.75; B 0.96 0.35 2.35; B -0.49 -2.55 -0.31; B -1.36 -2.00 1.15; B 0.04 1.71 2.08; B 0.65 0.77 -2.53; B -2.56 -0.80 0.66; B -1.06 2.63 -0.37; B -1.40 2.16 1.30; B -0.46 2.13 -1.94; Zr 2.65 1.29 0.64; Zr -1.48 -0.09 2.82; Zr -0.38 -1.72 -2.66; Zr -2.91 0.94 -1.09; B 3.27 -0.76 -0.83"}, "at_the_top": {"neighbours": {"B": {"count": 10, "shortest_Å": 2.37, "mean_Å": 2.83}, "Zr": {"count": 8, "shortest_Å": 2.93, "mean_Å": 3.69}}, "charge_e": 1.33, "volume_Å³": 20.3, "moment_μB": 0.0, "atoms_near": "B -1.14 -1.99 -0.61; B 1.15 0.17 -2.09; B 0.38 1.04 2.20; B -1.98 -1.41 0.87; Zr 2.11 2.00 0.37; B -0.48 2.35 1.74; B 2.75 -0.10 -1.12; B 0.08 1.41 -2.71; B -3.10 -0.20 0.37; B 2.03 0.51 2.40; B 0.25 -3.05 -0.99; Zr -2.05 0.53 2.46; Zr -0.97 -1.06 -2.92; B -1.58 -1.88 2.49; B -1.96 2.79 1.04"}, "moving_most_across_the_top": "the guest", "at_the_end": {"neighbours": {"B": {"count": 13, "shortest_Å": 2.56, "mean_Å": 2.79}, "Zr": {"count": 9, "shortest_Å": 3.39, "mean_Å": 3.66}}, "charge_e": 1.5, "volume_Å³": 18.1, "moment_μB": 0.0}, "jump_Å": 2.67, "neighbours_left_behind": 9, "other_atoms_that_moved_over_1_Å": [], "band": [[0.0, 0.0], [0.4, 0.17], [0.9, 0.33], [1.5, 0.01], [2.1, -1.71], [2.6, -2.78], [2.7, -2.94]], "moved_with_spin": false, "rise_in_the_cell's_pressure_from_start_to_top_GPa": -0.03, "estimated_change_at_a_relaxed_volume_eV": {"barrier": 0.0}}}, {"hop": 4, "cell": 3, "between_sites_of": "Zr", "no_barrier": "From both sites the guest relaxed to within 1 Å of one place, so it makes no hop between them.", "no_binding": "The guest's places with and without the vacancy are 2.5 Å apart, so the difference between two sites would count as binding.", "doubts": ["At the start, the guest lies over 1 Å from its place in the hop of the host's own atom."], "substitution_energy_eV": {"r²SCAN": 1.87, "PBEsol": 1.74, "RPBE": 1.77}, "barrier_of_the_host's_own_atom_eV": {"r²SCAN": 0.85, "PBEsol": 0.74, "RPBE": 0.92}, "vacancy's_formation_energy_with_no_guest_eV": {"r²SCAN": 3.72, "PBEsol": 4.1, "RPBE": 3.45}, "in_r²SCAN": {"with_no_vacancy": {"distance_from_the_site_Å": 0.6, "neighbours": {"B": {"count": 11, "shortest_Å": 2.52, "mean_Å": 2.8}, "Zr": {"count": 8, "shortest_Å": 3.31, "mean_Å": 3.47}}, "charge_e": 1.37, "volume_Å³": 19.3, "moment_μB": 0.0}, "at_the_start": {"neighbours": {"B": {"count": 13, "shortest_Å": 2.7, "mean_Å": 2.98}, "Zr": {"count": 9, "shortest_Å": 3.35, "mean_Å": 3.74}}, "charge_e": 1.56, "volume_Å³": 20.5, "moment_μB": 0.0, "atoms_near": "B -2.31 1.38 -0.12; B 1.54 1.91 -1.27; B -2.64 -0.11 0.91; B -0.84 -2.53 1.07; B 1.54 2.41 0.49; B 2.78 -0.91 -0.33; B -2.31 -1.81 0.52; B 1.84 -2.02 -1.27; B 1.16 1.88 2.05; B 0.41 1.63 -2.58; B 2.92 0.78 -0.91; B -2.14 1.35 -1.99; B 0.68 -2.06 -2.48; Zr 1.84 -2.52 1.23; B -0.25 -2.38 2.62; Zr 1.98 -0.04 -2.96; Zr -0.56 3.29 -1.29; Zr -1.00 -0.44 -3.42"}}}], "run_times": ["r²SCAN relaxations and elastic bands in our DFT code, for a hop into a vacancy, 4 runs (119 atoms): 21 to 36 s each on one H200.", "searches for lower electronic states, and single points in r²SCAN, PBEsol and RPBE, in our DFT code, 5 runs (119 to 120 atoms): 20 to 60 s each on one H200.", "a search for paths on the learned potential PET-MAD-S 1.6, 4 runs (119 atoms): 62 to 990 s each on 4 vCPUs (AMD EPYC, Intel Xeon).", "r²SCAN relaxations and elastic bands in our DFT code, for a hop into a vacancy, 4 runs (119 atoms): 15 to 32 s each on one H100.", "searches for lower electronic states, and single points in r²SCAN, PBEsol and RPBE, in our DFT code, 10 runs (119 to 120 atoms): 23 to 97 s each on one H100.", "r²SCAN relaxations in our DFT code, of a guest on the host's site, 4 runs (120 atoms): 80 to 118 s each on 8 vCPUs (AMD EPYC 9755).", "r²SCAN relaxation of an element's crystal in our DFT code, 2 runs (2 to 4 atoms): 12 to 338 s each on 8 vCPUs (AMD EPYC).", "PBEsol relaxation of an element's crystal in our DFT code, 2 runs (2 to 4 atoms): 8 to 19 s each on 8 vCPUs (AMD EPYC).", "RPBE relaxation of an element's crystal in our DFT code, 2 runs (2 to 4 atoms): 9 to 20 s each on 8 vCPUs (AMD EPYC)."]}